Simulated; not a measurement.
{"formula": "Y4PdZn", "space_group": "F-43m", "property": "Bader charges", "method": {"name": "r²SCAN, with Bader's analysis of the density", "program": "our DFT code", "known_error": "In our tests on over 100 crystals, our DFT code's and VASP's mean charges of an element differed by 0.01 e in the median, and by about 0.3 e at most, in perchlorates, where our DFT code's match a calculation with all the electrons."}, "notes": ["Sites are numbered by element in the order of the structure's list, and are given only where an element's atoms differ by 0.05 e or more.", "A Bader charge is not an oxidation state: in a salt it's usually smaller, and in an alloy it also counts how the atoms share the space.", "Our own script averages the atoms' charges, and gives any maximum of the density on a bond between two like atoms of a non-metal or metalloid to those atoms.", "Electrons between the atoms, as in an electride, count as an atom's unless the density has a maximum there."], "values": {"mean_charges_e": {"Y": 1.13, "Pd": -2.47, "Zn": -1.66}, "charges_of_unlike_sites_e": {"Y1": 1.35, "Y2": 0.9, "Y3": 1.23}, "mean_basin_volumes_Å3": {"Y": 21.2, "Pd": 34.4, "Zn": 31.8}, "electrons_outside_the_atoms_per_formula_unit": 0.41}, "structure": {"cell": {"a": 13.533}, "sites": [["Y", "16e", 0.1099, 0.1099, 0.1099], ["Y", "24f", 0.3153, 0, 0], ["Y", "24g", 0.5597, 0.25, 0.25], ["Pd", "16e", 0.8964, 0.8964, 0.8964], ["Zn", "16e", 0.331, 0.331, 0.331]], "relaxed_in": "r²SCAN", "starting_structure": "a calculated one from the Alexandria database"}, "ground_state": {"method": "r²SCAN", "program": "our DFT code", "energy_above_hull_meV_per_atom": 24, "magnetic_order": "none"}, "notes_on_the_results": {"notes": ["The density has maxima away from the nuclei, whose 0.41 electrons per formula unit belong to no atom.", "The basins leave out 3% of the cell, where the density is under 0.001 electrons per bohr³ or belongs to no atom."]}, "run_times": {"this_property": ["Our DFT code, r²SCAN single point with Bader charges (24 atoms, 6×6×6 k-mesh): 24 s on 16 vCPUs (AMD EPYC)."]}}